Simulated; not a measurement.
{"material": "amorphous SiO₂/largely crystalline HfO₂ with an oxide layer of 75% Al and 25% Te", "family": "dipole layers between amorphous silica and largely crystalline hafnia", "design": {"dopant": "Al", "codopant": "Te", "share": 25}, "added_cations_1e14_per_cm2": {"Al": 5.44, "Te": 1.81}, "method": "Learned potentials made this structure. NEP89 quenched the two films, and PET-MAD relaxed them, and then, with every mass set to 25 u, melted the middle of the stack at 5000 K, held it at 3200 K for 4.5 ps, cooled it to 1400 K in 9 ps and then to 100 K, and relaxed it. r²SCAN at 500 eV (PAW, Γ point, dipole correction) then relaxed it for up to 12 steps, towards 0.12 eV/Å. Atoms tagged 0 stayed where the potentials put them, and those tagged 2 moved as one body. The undoped stacks' and crystalline oxides' values were calculated beforehand in the DFT code, with the same PAW files. A threshold shift is the vacuum step of a blank, which is the same stack with a layer of HfO₂, less this stack's.", "check_against_measurements": "This method missed its check: for six elements, differences between mean shifts were 0.32 V off, where 0.25 was allowed and predicting no change gives 0.44. That supports a large change's direction, and not its size. The other quantities are unchecked. Measured with Al alone, in other stacks: +40 mV for each 10¹⁴/cm² (Suarez-Segovia et al., IEEE Electron Device Letters), and +0.12 V for 0.56 nm of its oxide (Zheng et al., IEEE Transactions on Electron Devices, 2022). No measured shift was compared for Te.", "limits": "There is no silicon channel, gate metal or fixed charge, and the layer was put at the interface by hand. The potentials have no explicit long-range electrostatics. PET-MAD's energies favour large dipoles more than r²SCAN's do, so it probably exaggerates differences between layers. The slab's free faces can set its gap. The melt's height is fixed by an assumed volume for each oxide, which the added thickness mostly repeats.", "note": "This is one small glass. Its step scatters from glass to glass by 0.6 to 1.2 V, depending on the layer, so only the mean of many is a prediction. A state's shares are as the DFT code divides it among the atoms, and another division would give other shares.", "zero_of_the_shifts": "The blank only adds HfO₂ to HfO₂, which should shift nothing, yet its vacuum step lies 0.26 ± 0.05 V from that of the stack with no layer, for an unknown cause. So the zero of these shifts is unsure by about that much, and those from the blank were mostly more negative than the measured ones. This layer's mean shift is negative from the blank and positive from the stack with no layer, so the calculation doesn't show which way it moves a threshold.", "threshold_shift_of_all_cells_V": {"mean": -0.056, "standard_error": 0.079, "cells": 127, "mean_from_the_stack_with_no_layer": 0.21}, "r2SCAN": {"vacuum_step_hafnia_less_silica_eV": -0.081, "slab_gap_eV": 3.866, "highest_filled_state_shares": {"O": 0.96, "Si": 0.01, "Hf": 0.02, "Al": 0.01, "Te": 0.0}, "lowest_empty_state_shares": {"O": 0.5, "Si": 0.09, "Hf": 0.01, "Al": 0.01, "Te": 0.39}, "threshold_shift_V": -2.304, "largest_force_left_eV_per_angstrom": 1.078, "dopants": {"Al": {"effective_coordination_number": 4.19, "oxygen_bond_angstrom": 1.809, "share_of_its_oxygens_on_Si": 0.38, "share_of_its_oxygens_on_Hf": 0.43}, "Te": {"effective_coordination_number": 3.06, "oxygen_bond_angstrom": 1.904, "share_of_its_oxygens_on_Si": 0.17, "share_of_its_oxygens_on_Hf": 0.33}}, "Si_O_Si_bridges": 41, "oxygens_on_one_Si": 13, "O_O_bonds": 0}, "structure_from_the_learned_potentials": {"cell_angstrom": [10.5, 10.5, 29.0], "elements": "O Si Si Si O O O Si O O O Si Si O Si O Si Si Si O Si O O Si O O O Si Si O O O O O Si O O Si O O Si O O O O Si O O Si O O O O Si O Si O O O Si Si O O Si O O O O O O O O Hf O O Hf O O O O Hf O O Hf Hf O Hf O O O Hf O Hf O O O O O Hf O Hf O O O Hf O O Hf O O Hf Hf O O Hf O O O O Hf Hf O O O O Hf O Hf O O Hf O O O Hf O O O Hf O Hf O O Hf O Al O O Al O O Al O O Al O Te O O Te O Al O O Al", "tags": "111000111110010001101110010110011100010110000011001010110000011100100001212122111212211222111112212121112212111121222211221111222212112222221121111111111111111111111", "positions_angstrom": [[7.195, 1.138, 15.449], [3.576, 4.824, 11.394], [6.549, 7.136, 9.298], [1.159, 3.825, 6.117], [6.919, 7.622, 6.132], [6.469, 1.469, 6.354], [9.729, 4.576, 10.144], [7.394, 2.789, 12.733], [7.958, 9.632, 11.01], [8.638, 1.76, 12.582], [5.605, 8.191, 10.041], [8.874, 3.632, 6.442], [10.361, 4.846, 8.617], [4.318, 3.911, 12.489], [3.841, 4.795, 5.921], [1.033, 4.197, 7.703], [7.846, 0.888, 7.031], [7.215, 10.364, 9.884], [4.569, 9.45, 10.067], [4.77, 3.497, 5.522], [8.379, 5.026, 11.001], [9.908, 0.87, 10.357], [2.156, 10.004, 13.491], [8.081, 8.376, 7.016], [1.217, 0.791, 8.353], [7.48, 3.738, 11.405], [1.856, 8.238, 7.534], [6.465, 10.494, 16.357], [0.58, 0.001, 9.609], [8.982, 2.022, 6.736], [10.392, 9.069, 8.986], [2.047, 5.083, 11.861], [5.466, 8.127, 12.98], [8.711, 5.728, 12.445], [2.26, 1.358, 7.251], [3.602, 4.779, 7.52], [3.718, 9.927, 8.744], [9.902, 0.965, 12.012], [2.317, 4.683, 5.328], [7.544, 3.71, 14.121], [4.44, 2.397, 13.044], [7.567, 8.204, 8.576], [1.594, 2.268, 6.102], [10.159, 4.002, 5.491], [4.715, 6.122, 5.599], [6.066, 3.047, 6.405], [4.309, 6.289, 11.373], [5.661, 0.19, 10.127], [0.318, 7.854, 8.01], [0.245, 6.421, 8.783], [1.693, 10.358, 10.791], [8.157, 9.908, 6.475], [3.458, 1.398, 12.196], [4.162, 3.597, 8.462], [10.037, 9.948, 12.625], [4.14, 7.648, 12.267], [7.372, 3.883, 5.88], [3.384, 2.216, 8.063], [7.768, 0.681, 8.617], [3.17, 9.232, 7.368], [5.41, 7.195, 6.609], [3.858, 4.068, 9.966], [7.42, 6.073, 10.134], [2.076, 0.548, 12.282], [5.585, 6.609, 8.124], [2.811, 0.039, 6.474], [3.688, 8.936, 11.315], [9.612, 7.793, 6.889], [8.996, 4.578, 7.765], [4.389, 8.449, 6.677], [5.712, 3.369, 7.977], [2.933, 7.306, 13.342], [4.237, 0.003, 23.243], [5.922, 7.082, 18.366], [5.709, 0.004, 21.858], [2.735, 10.239, 19.538], [2.944, 8.76, 23.615], [8.229, 7.002, 21.664], [6.869, 6.443, 14.848], [7.37, 8.76, 20.035], [9.955, 7.424, 16.473], [8.233, 3.503, 21.665], [9.84, 7.985, 18.476], [4.237, 3.503, 23.246], [6.821, 5.256, 22.15], [4.32, 4.835, 19.469], [6.003, 3.573, 19.139], [5.704, 7.004, 21.856], [0.138, 1.753, 23.666], [0.138, 8.754, 23.669], [4.249, 2.392, 16.587], [1.115, 1.924, 15.978], [0.46, 3.956, 16.352], [7.922, 3.602, 18.553], [1.644, 5.164, 20.105], [2.984, 0.004, 21.657], [5.385, 8.752, 23.671], [1.498, 8.747, 20.047], [9.489, 3.503, 23.246], [8.014, 7.001, 17.142], [1.571, 5.258, 22.144], [1.996, 1.706, 20.021], [1.724, 5.066, 14.87], [0.551, 3.446, 18.359], [1.574, 1.755, 22.143], [0.453, 7.006, 21.853], [9.165, 3.242, 16.164], [6.824, 1.753, 22.151], [2.789, 4.026, 17.12], [10.318, 9.498, 15.911], [7.864, 0.256, 19.548], [0.792, 6.844, 19.315], [5.709, 3.504, 21.859], [6.803, 5.347, 20.071], [1.573, 8.756, 22.142], [0.458, 0.005, 21.852], [0.136, 5.255, 23.669], [5.382, 5.255, 23.672], [8.324, 8.289, 13.643], [2.613, 3.543, 19.267], [9.487, 7.004, 23.246], [8.235, 10.497, 21.665], [6.616, 1.755, 20.034], [2.776, 6.915, 18.416], [4.959, 0.525, 16.669], [7.939, 6.957, 19.248], [2.982, 3.506, 21.662], [9.492, 0.001, 23.245], [8.195, 5.256, 23.619], [8.198, 1.756, 23.62], [4.392, 6.977, 19.605], [2.942, 5.26, 23.615], [4.248, 2.388, 18.672], [4.133, 2.423, 14.608], [6.822, 8.754, 22.149], [2.977, 7.013, 21.66], [0.456, 3.506, 21.853], [2.945, 1.756, 23.614], [4.234, 7.005, 23.244], [5.386, 1.753, 23.672], [2.759, 6.156, 16.475], [0.818, 1.601, 12.487], [8.195, 8.753, 23.622], [9.474, 3.506, 19.645], [1.639, 7.704, 15.685], [6.668, 8.06, 14.162], [6.022, 3.311, 16.853], [7.377, 10.373, 17.69], [7.509, 2.815, 15.858], [0.482, 7.465, 13.208], [9.564, 5.664, 19.673], [1.731, 8.491, 14.136], [4.581, 6.628, 16.155], [6.004, 1.984, 12.741], [6.267, 7.082, 16.572], [1.935, 10.422, 17.678], [0.269, 0.533, 16.988], [0.637, 5.969, 17.354], [9.606, 5.81, 15.214], [9.418, 8.21, 12.159], [4.237, 8.991, 19.637], [8.216, 5.473, 14.214], [6.406, 8.923, 15.708], [9.405, 1.461, 19.623], [1.642, 5.929, 13.334]]}, "structure_after_r2SCAN": {"cell_angstrom": [10.5, 10.5, 29.0], "elements": "O Si Si Si O O O Si O O O Si Si O Si O Si Si Si O Si O O Si O O O Si Si O O O O O Si O O Si O O Si O O O O Si O O Si O O O O Si O Si O O O Si Si O O Si O O O O O O O O Hf O O Hf O O O O Hf O O Hf Hf O Hf O O O Hf O Hf O O O O O Hf O Hf O O O Hf O O Hf O O Hf Hf O O Hf O O O O Hf Hf O O O O Hf O Hf O O Hf O O O Hf O O O Hf O Hf O O Hf O Al O O Al O O Al O O Al O Te O O Te O Al O O Al", "tags": "111000111110010001101110010110011100010110000011001010110000011100100001212122111212211222111112212121112212111121222211221111222212112222221121111111111111111111111", "positions_angstrom": [[7.267, 0.958, 15.292], [3.565, 4.812, 11.359], [6.564, 7.115, 9.295], [1.159, 3.825, 6.117], [6.919, 7.622, 6.132], [6.469, 1.469, 6.354], [9.764, 4.517, 10.115], [7.438, 2.676, 12.679], [8.015, 9.595, 10.971], [8.679, 1.654, 12.529], [5.638, 8.18, 10.033], [8.874, 3.632, 6.442], [10.361, 4.846, 8.617], [4.309, 3.858, 12.422], [3.841, 4.795, 5.921], [1.033, 4.197, 7.703], [7.846, 0.888, 7.031], [7.24, 10.354, 9.888], [4.593, 9.434, 10.045], [4.77, 3.497, 5.522], [8.399, 4.951, 10.946], [9.928, 0.88, 10.316], [2.31, 9.962, 13.38], [8.081, 8.376, 7.016], [1.217, 0.791, 8.353], [7.536, 3.649, 11.35], [1.856, 8.238, 7.534], [6.539, 10.244, 16.095], [0.574, -0.013, 9.581], [8.982, 2.022, 6.736], [10.392, 9.069, 8.986], [2.03, 5.11, 11.747], [5.466, 8.095, 12.859], [8.763, 5.656, 12.359], [2.26, 1.358, 7.251], [3.602, 4.779, 7.52], [3.718, 9.927, 8.744], [9.966, 0.918, 11.967], [2.317, 4.683, 5.328], [7.595, 3.54, 14.072], [4.48, 2.294, 12.802], [7.567, 8.204, 8.576], [1.594, 2.268, 6.102], [10.159, 4.002, 5.491], [4.715, 6.122, 5.599], [6.066, 3.047, 6.405], [4.336, 6.25, 11.314], [5.686, 0.164, 10.116], [0.318, 7.854, 8.01], [0.245, 6.421, 8.783], [1.689, 10.277, 10.725], [8.157, 9.908, 6.475], [3.508, 1.336, 11.899], [4.162, 3.597, 8.462], [10.131, 9.883, 12.526], [4.116, 7.619, 12.194], [7.372, 3.883, 5.88], [3.384, 2.216, 8.063], [7.768, 0.681, 8.617], [3.17, 9.232, 7.368], [5.41, 7.195, 6.609], [3.845, 4.046, 9.946], [7.444, 6.023, 10.087], [2.147, 0.485, 12.172], [5.585, 6.609, 8.124], [2.811, 0.039, 6.474], [3.662, 8.882, 11.225], [9.612, 7.793, 6.889], [8.996, 4.578, 7.765], [4.389, 8.449, 6.677], [5.712, 3.369, 7.977], [2.905, 7.304, 13.232], [4.449, -0.344, 22.827], [6.094, 6.702, 18.11], [5.921, -0.343, 21.442], [2.954, 9.935, 19.139], [3.156, 8.413, 23.199], [8.442, 6.655, 21.248], [6.979, 6.269, 14.576], [7.571, 8.42, 19.647], [10.136, 7.041, 16.151], [8.445, 3.156, 21.249], [10.046, 7.712, 18.07], [4.449, 3.156, 22.83], [7.033, 4.909, 21.733], [4.51, 4.518, 19.121], [6.078, 3.207, 18.669], [5.916, 6.657, 21.44], [0.35, 1.406, 23.25], [0.35, 8.407, 23.252], [4.195, 2.014, 16.277], [1.644, 1.73, 15.724], [0.666, 3.688, 15.99], [8.031, 3.099, 17.682], [1.839, 4.882, 19.711], [3.196, -0.343, 21.241], [5.597, 8.405, 23.255], [1.696, 8.448, 19.641], [9.701, 3.156, 22.83], [8.164, 6.693, 16.817], [1.783, 4.91, 21.728], [2.129, 1.358, 19.627], [1.867, 4.858, 14.59], [0.635, 3.14, 18.024], [1.786, 1.408, 21.726], [0.665, 6.659, 21.437], [9.543, 2.667, 15.671], [7.036, 1.406, 21.735], [2.917, 3.785, 16.85], [10.799, 9.402, 15.342], [8.094, -0.085, 19.175], [0.95, 6.549, 18.972], [5.921, 3.157, 21.443], [7.154, 4.812, 19.614], [1.785, 8.409, 21.725], [0.67, -0.342, 21.436], [0.348, 4.908, 23.252], [5.594, 4.908, 23.256], [8.355, 8.289, 13.503], [2.733, 3.22, 18.96], [9.699, 6.657, 22.829], [8.447, 10.15, 21.249], [6.863, 1.463, 19.605], [2.904, 6.629, 18.078], [5.01, 0.188, 16.416], [8.092, 6.611, 18.894], [3.194, 3.159, 21.245], [9.704, -0.346, 22.829], [8.408, 4.909, 23.203], [8.41, 1.409, 23.204], [4.484, 6.665, 19.281], [3.154, 4.912, 23.199], [4.341, 2.032, 18.389], [4.14, 2.141, 14.338], [7.035, 8.407, 21.733], [3.19, 6.666, 21.243], [0.669, 3.159, 21.437], [3.158, 1.409, 23.198], [4.446, 6.658, 22.828], [5.598, 1.406, 23.255], [2.94, 5.853, 16.179], [0.892, 1.542, 12.428], [8.408, 8.406, 23.206], [9.44, 3.191, 19.102], [1.705, 7.379, 15.46], [6.724, 7.883, 13.944], [5.929, 3.016, 16.548], [7.51, 10.059, 17.37], [7.742, 2.552, 15.969], [0.427, 7.434, 13.198], [9.727, 5.317, 19.22], [1.612, 8.595, 14.183], [4.734, 6.377, 15.879], [6.042, 1.899, 12.525], [6.398, 6.848, 16.314], [2.164, 10.158, 17.278], [0.58, 0.383, 16.549], [0.771, 5.628, 17.042], [9.728, 5.383, 15.003], [9.475, 8.175, 12.065], [4.437, 8.666, 19.267], [8.271, 5.214, 14.053], [6.469, 8.664, 15.51], [9.586, 1.172, 19.177], [1.665, 5.971, 13.235]]}, "run_times": ["melt and quench of 2 cells with the learned potential PET-MAD, 64 runs (165 atoms): 1,908 to 4,987 s each on 4 vCPUs (AMD EPYC, Intel Xeon).", "r²SCAN relaxation, 128 runs (165 atoms): 108 to 736 s each on 16 vCPUs (AMD EPYC, Intel Xeon).", "HSE06 single point, 4 runs (165 atoms): 373 to 729 s each on 16 vCPUs (AMD EPYC, Intel Xeon)."]}